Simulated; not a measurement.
{"formula": "ScPtZn", "space_group": "Cmcm", "property": "orbital make-up of the electronic states", "method": {"name": "r²SCAN, with Löwdin's projections of the states", "program": "our DFT code", "known_error": "In our tests on 61 crystals, our DFT code and VASP agreed within 0.05 eV on a centre and 1 point on a share nine times in ten, but another choice of orbitals often changes a share by 10 to 60% of itself, and typically moves a centre by 0.1 eV, or by 0.3 for an early metal's d and 0.7 for a metal's p."}, "notes": ["Our DFT code projects the states on free atoms' orbitals, made orthogonal by Löwdin's method, and our own script averages over energy, so counts and shares are approximate.", "A shell's centre is the mean energy of the middle 80% of its filled states, over all its element's atoms, and its marks are the means around their 10% and 90% points. Its count includes its share of the bonds, so a formally empty shell has one too.", "In our tests against measurement (in arXiv:1505.05245 and arXiv:2007.11150), r²SCAN put the d states of Zn and Cd 1.6 to 3.2 eV too high.", "Energies are from the Fermi level, and states are counted down to −12 eV, or −17 for Sc 3d and Zn 3d. A shell may have gaps between its marks, so its centre is a mean and needn't be a level. Weight in a distant band can pull a mark far out, and the centre too.", "Densities of states are of both spins, and are converged to about 5%, except beside narrow peaks and in dips. Those at the Fermi level are averaged over about 0.1 eV, so beside a steep edge they take in its tail.", "The d shell of Sc is wide enough to take in part of the neighbours' states, so its weight in the filled states and at the Fermi level can be too high.", "These states are calculated without spin–orbit coupling, which would split Pt 5d."], "caution": "Some of these results are doubtful; see the notes after them.", "values": {"filled_shells": {"Sc 3d": {"electrons_per_atom": 1.9, "centre_eV": -2.36, "lower_mark_eV": -5.4, "upper_mark_eV": -0.3}, "Pt 5d": {"electrons_per_atom": 9.1, "centre_eV": -3.7, "lower_mark_eV": -5.2, "upper_mark_eV": -2.6}, "Zn 3d": {"electrons_per_atom": 10.0, "centre_eV": -7.53, "lower_mark_eV": -7.9, "upper_mark_eV": -6.9}}, "states_at_the_fermi_level_per_eV_per_atom": 0.44, "mean_states_per_eV_per_atom_in_ranges_from_the_fermi_level": {"−1.5 to 0 eV": 0.42, "−0.3 to 0 eV": 0.49, "0 to 0.3 eV": 0.44, "0 to 1.5 eV": 0.51}, "shares_at_the_fermi_level_percent": {"Sc 3d": 48, "Pt 5d": 8, "Zn 3d": 1, "the rest": 44}, "states_at_the_fermi_level_per_eV_per_atom_of_its_element": {"Sc 3d": 0.64, "Pt 5d": 0.1, "Zn 3d": 0.008}}, "structure": {"cell": {"a": 4.226, "b": 9.267, "c": 5.241}, "sites": [["Sc", "4c", 0, 0.2896, 0.25], ["Pt", "4c", 0, 0.5989, 0.25], ["Zn", "4a", 0, 0, 0]], "relaxed_in": "r²SCAN", "starting_structure": "a calculated one from the Materials Project"}, "ground_state": {"method": "r²SCAN", "program": "our DFT code", "energy_above_hull_meV_per_atom": 0, "magnetic_order": "none"}, "notes_on_the_results": {"notes": ["Within 1.5 eV of the Fermi level the density of states, per eV and atom and averaged over about 0.1 eV, is highest (0.67) at +1.45 eV. Within 1.5 eV of the Fermi level it is lowest (0.31) at −0.80 eV.", "The rest of the states lies in shells that aren't named, such as most elements' outer s, or in no orbital, as between the atoms. At the Fermi level it is so large that the named shells are a poor description. Most metals' empty p shells aren't projected on, so their neighbours' counts and shares take in part of that weight.", "The remaining notes are on the crystal's structure and ground state.", "Learned potentials relaxed some other structures of this formula and put them higher, and DFT didn't calculate them, so one may still be lower."]}, "run_times": {"this_property": ["Our DFT code, r²SCAN single point with density of states (6 atoms, 567 k-points, 3,757-point k-mesh for the density of states): 12 s on 16 vCPUs (AMD EPYC)."]}}